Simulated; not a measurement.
{"formula": "Rb2PdCl4", "space_group": "P4/mmm", "property": "refractive index and optical absorption", "method": {"name": "r²SCAN+rVV10 by independent particles, moved to HSE06's gap, without excitons, local fields, phonons or spin–orbit coupling", "program": "dft", "known_error": "In our tests on 54 crystals with direct gaps over 1.2 eV, it missed the refractive index measured below the gap by 3% on average, while Abbe numbers were about a quarter too high, and absorption near the edge was often only half the measured."}, "notes": ["If this gap lies between the filled and the empty d levels of Pd, excitations within that shell can absorb light far below it.", "The onsets share the error of HSE06's gap. We have no test on such crystals, and in our tests on nine compounds of Pd, Pt or Ir without moments, none an oxide, fluoride or chloride, HSE06 missed the measured gap by 0.3 eV on average, either way.", "The remaining notes are on the crystal's structure and ground state.", "In our tests on compounds of Rh, Ir, Pd, Pt or Au with oxygen or a halogen, the gap in r²SCAN+rVV10 was typically 30 to 50% narrower than HSE06's, which may itself be too wide."], "caution": "Some of these results are doubtful; see the notes after them.", "values": {"refractive_index_at_long_wavelengths": 1.7, "electronic_permittivity": 2.88, "refractive_index_at_589_nm": 1.73, "refractive_index_at_589_nm_by_polarisation": {"across c": 1.8, "along c": 1.59}, "birefringence_at_long_wavelengths": 0.178, "birefringence_at_589_nm": 0.205, "abbe_number": 27, "onset_of_direct_absorption_at_1_per_μm_eV": 4.52, "onset_above_band_gap_eV": 1.28, "onset_of_direct_absorption_at_10_per_μm_eV": 4.87, "direct_absorption_at_589_nm_per_μm": 0, "efficiency_of_an_ideal_solar_cell_0.5_μm_thick_by_direct_absorption_percent": 0.1}, "measured": ["Measured: refractive index 1.533 (at 589 nm, along c).", "Measured: refractive index 1.715 (at 589 nm, in the basal plane).", "Measured: refractive index 1.525 (least principal value)."], "structure": {"cell": {"a": 7.179, "c": 4.258}, "sites": [["Rb", "2e", 0, 0.5, 0.5], ["Pd", "1a", 0, 0, 0], ["Cl", "4j", 0.2284, 0.2284, 0]], "relaxed_in": "r²SCAN+rVV10", "starting_structure": "a calculated one from the Materials Project"}, "ground_state": {"method": "r²SCAN+rVV10", "program": "dft", "energy_above_hull_meV_per_atom": 0, "magnetic_order": "none"}, "notes_on_the_results": {"notes": ["Every transition is moved up by 1.38 eV, which makes the least direct gap 3.24 eV, as in HSE06. That is also its band gap.", "The transition across r²SCAN+rVV10's least direct gap, at M, is forbidden or nearly so: its Kane energy 2|p|²/m is under 0.01 eV. The first transition at that point whose mean Kane energy is 1 eV or more lies 1.88 eV higher.", "Direct absorption that is under 1 per μm, but can still matter in a thick piece, begins at the least direct gap of 3.24 eV.", "Some polarisation reaches 1 per μm at 4.50 eV, and at 6.30 eV all of them do, a spread of 1.81 eV. By axis, it is first reached at 4.50 eV across c and 6.30 eV along c. In between, the strongest absorption falls back to 0.47 per μm, at 4.78 eV.", "Up to 10 eV, the mean ε₂, smoothed by 0.1 eV, has peaks of 3.0 at 5.1 eV and 4.0 at 6.1 eV.", "Spin–orbit coupling, which is left out, narrows the band gap by 0.08 eV, and may move the onsets by as much."]}, "run_times": {"this_property": ["HSE06 single point with band energies (7 atoms, 54 k-points, bands at 5 k-points): 9 s on 16 vCPUs (AMD EPYC).", "r²SCAN+rVV10 single point with independent-particle optics (7 atoms, 72 k-points, 36-point k-mesh for the optics, 76 bands, k·p interpolation between the k-points): 34 s on 4 vCPUs (AMD EPYC).", "r²SCAN+rVV10 single point with independent-particle optics (7 atoms, 72 k-points, 1 k-point for the optics, 20 empty bands): 11 s on 4 vCPUs (AMD EPYC).", "Together these used 5.4 vCPU-minutes."]}}